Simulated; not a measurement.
{"material": "P6₃/mmc Hf(10-10) on Fm-3m ScS(100)", "family": "joints between two conductors", "design": {"substrate": "ScS", "film": "Hf", "fit": 1}, "method": "One abrupt interface between two stoichiometric slabs in vacuum, at 0 K, with the film strained to the substrate. Indices are on the axes of each space group's standard setting. Each crystal was relaxed beforehand in r²SCAN+rVV10 in VASP. The learned potential PET-MAD ranked its faces and endings, and with D3 chose the arrangement, and but for magnetic metals and some other magnets set the film's thinning and inner displacements and each slab's far face, which DFT holds as they are. r²SCAN+rVV10 in our DFT code (PAW, 480 eV, dipole correction) relaxed up to 6 Å on each side of the interface, and the same atoms of each slab alone, for up to three pairs of endings. The values are those of the pair with the highest work of separation less the cost of its two cuts, which is the potential's less what the bare slabs gain in DFT.", "check_against_measurements": {"summary": "The works were compared with published values for 30 pairs. The 6 pairs of solid elements, whose values rest on estimated surface energies, were 0.27 J/m² off (root mean square), but the 24 of a metal on a carbide, nitride or boride, mostly measured as liquid drops and then raised by 28% (the median by which the solid metals' calculated surface energies exceed their liquids' measured surface tensions), were 1.3 J/m² too high on average, and their differences hardly beat predicting none (1.15 against 1.26 J/m²). The work functions of 41 faces, nearly all of elements, were 0.31 eV off, and 0.11 eV too low on average. Works between other compounds, and the distance, are unchecked. About a fifth of the library was added after this comparison: most of its magnets, ordered alloys and semimetals, every crystal of over 24 atoms, and those with Pr, Nd or a noble gas.", "properties": {"work of separation": {"bar": "missed, with an error in a change of 1.18 J/m², against a bar of 0.45 and 1.44 for predicting no change", "least_change_taken_as_resolved": "1.45 J/m²"}, "contact potential": {"bar": "missed, with an error in a change of 0.41 eV, against a bar of 0.30 and 0.82 for predicting no change", "least_change_taken_as_resolved": "0.45 eV"}}}, "warnings": ["Nothing tests how far the two crystals would react in time, or whether this interface could be grown. Other faces, endings or oxygen contents can give very different values."], "substrate": {"formula": "ScS", "space_group": "Fm-3m", "lattice_lengths_A": [5.205, 5.205, 5.205], "face": "(100)", "cells_in_the_ending": 1, "outer_planes_before_relaxing": "ScS, ScS at 2.6 Å", "on_the_relaxed_bare_face": "each element's outermost atom lies at a depth of 0.0 Å for S and 0.3 Å for Sc", "bare_work_function_eV": 2.74}, "film": {"formula": "Hf", "space_group": "P6_3/mmc", "lattice_lengths_A": [3.183, 3.183, 5.022], "face": "(10-10)", "cells_in_the_ending": 1, "outer_planes_before_relaxing": "Hf, Hf at 0.9 Å, Hf at 2.8 Å", "note": "The lattice lengths are the unstrained crystal's, and the bare levels the strained film's.", "bare_work_function_eV": 3.99}, "fit": "5 cells of Hf(10-10) on 6 of ScS(100), with [2-423] along [01-3], in 81.3 Å² and 110 atoms; the film is strained by +3.4% and −1.7% in the plane and −0.9% along its normal", "values": {"work_of_separation_J_per_m2": 2.07, "shortest_distance_across_A": 2.53, "contact_potential_eV": 1.24}, "standard_errors": {}, "definitions": {"work_of_separation_J_per_m2": "The energy to part the interface into two relaxed slabs, with the film still strained.", "shortest_distance_across_A": "The shortest distance between an atom of the substrate and one of the film.", "contact_potential_eV": "The film's work function less the substrate's, on the bare faces that join."}, "search": ["the learned potential PET-MAD, with D3's dispersion, relaxed 32 placings, and has a work of separation of 2.11 J/m² for this one", "ScS ends, before relaxing and in one cell of its face, in ScS, ScS at 2.6 Å", "Hf ends, before relaxing and in one cell of its face, in Hf, Hf at 0.9 Å, Hf at 2.8 Å"], "other_endings": [], "bonding": "shortest distance across 2.53 Å (Hf–S, the film's atom first); contacts within 1.17 times their covalent radii and 0.7 Å of both atoms' shortest: Hf–S 13.5 per nm² at 2.53–2.86 Å, Hf–Sc 12.3 per nm² at 2.91–3.34 Å", "structure": {"cell_A": [[3.68, 7.361, 0.0], [-7.361, 7.361, 0.0], [0.0, 0.0, 38.4]], "symbols": "Sc S Sc S Sc S Sc S Sc S Sc S Sc S Sc S Sc S Sc S Sc S Sc S Sc S Sc S Sc S Sc S Sc S Sc S Sc S Sc S Sc S Sc S Sc S Sc S Sc S Sc S Sc S Sc S Sc S Sc S Hf Hf Hf Hf Hf Hf Hf Hf Hf Hf Hf Hf Hf Hf Hf Hf Hf Hf Hf Hf Hf Hf Hf Hf Hf Hf Hf Hf Hf Hf Hf Hf Hf Hf Hf Hf Hf Hf Hf Hf Hf Hf Hf Hf Hf Hf Hf Hf Hf Hf", "substrate_atoms": 60, "positions_from_the_learned_potential_A": [[-0.0, 11.04, 7.28], [-1.84, 5.52, 6.98], [-1.84, 5.52, 9.66], [-0.0, 11.04, 9.74], [-3.68, 3.68, 12.29], [-1.84, 5.52, 12.29], [-1.87, 5.56, 15.0], [-3.67, 3.67, 14.92], [0.09, 10.92, 17.52], [-1.89, 5.64, 17.72], [-3.68, 7.36, 7.28], [-1.84, 9.2, 6.98], [-1.84, 9.2, 9.66], [-3.68, 7.36, 9.74], [-3.68, 7.36, 12.29], [-1.84, 9.2, 12.29], [-1.84, 9.2, 15.02], [-3.69, 7.38, 14.92], [-3.75, 7.5, 17.51], [-1.84, 9.21, 18.0], [-3.68, 11.04, 7.28], [-1.84, 12.88, 6.98], [-1.84, 12.88, 9.66], [-3.68, 11.04, 9.74], [-3.68, 11.04, 12.29], [-1.84, 12.88, 12.29], [-5.48, 5.5, 15.0], [-3.66, 11.05, 14.81], [-3.82, 11.0, 17.28], [-1.79, 12.78, 17.71], [-3.68, 14.72, 7.28], [-5.52, 9.2, 6.98], [-5.52, 9.2, 9.66], [-3.68, 14.72, 9.74], [0.0, 0.0, 12.29], [-5.52, 9.2, 12.29], [-5.51, 9.23, 14.85], [-7.33, 7.34, 14.87], [-3.62, 14.63, 17.48], [-5.62, 9.24, 17.34], [-0.0, 3.68, 7.28], [1.84, 5.52, 6.98], [1.84, 5.52, 9.66], [-0.0, 3.68, 9.74], [0.0, 3.68, 12.29], [1.84, 5.52, 12.29], [1.84, 5.52, 14.87], [-0.03, 3.71, 14.87], [-0.05, 3.78, 17.48], [1.84, 5.53, 17.38], [-0.0, 7.36, 7.28], [1.84, 9.2, 6.98], [1.84, 9.2, 9.66], [-0.0, 7.36, 9.74], [0.0, 7.36, 12.29], [1.84, 9.2, 12.29], [1.84, 9.18, 14.85], [-0.02, 7.36, 14.81], [0.13, 7.41, 17.27], [-1.74, 1.8, 17.34], [-6.28, 6.99, 31.42], [-3.7, 5.52, 30.58], [-4.8, 7.73, 28.77], [-2.23, 6.26, 27.9], [-6.27, 6.99, 26.03], [-3.69, 5.52, 25.18], [-4.81, 7.76, 23.29], [-2.26, 6.25, 22.5], [-6.42, 6.95, 20.64], [-3.7, 5.54, 19.92], [-1.13, 4.05, 31.42], [-5.91, 9.94, 30.58], [0.35, 4.79, 28.77], [-4.44, 10.68, 27.9], [-1.12, 4.05, 26.03], [-5.9, 9.94, 25.18], [0.35, 4.79, 23.3], [-4.48, 10.77, 22.38], [-0.96, 4.11, 20.62], [-5.92, 9.74, 19.81], [-3.34, 8.46, 31.42], [-0.76, 6.99, 30.58], [-1.86, 9.2, 28.77], [0.72, 7.73, 27.9], [-3.33, 8.47, 26.03], [-0.75, 7.0, 25.18], [-1.85, 9.2, 23.26], [0.78, 7.65, 22.37], [-3.34, 8.51, 20.63], [-0.95, 6.97, 19.92], [1.82, 5.52, 31.42], [-2.97, 11.41, 30.58], [-4.07, 13.62, 28.77], [-1.49, 12.15, 27.9], [1.83, 5.52, 26.03], [-2.96, 11.41, 25.18], [-4.05, 13.62, 23.31], [-1.46, 12.15, 22.5], [1.84, 5.52, 19.95], [-2.73, 11.45, 19.92], [-0.39, 9.94, 31.42], [2.19, 8.46, 30.58], [-2.6, 3.31, 28.77], [-0.02, 1.84, 27.9], [-0.38, 9.94, 26.03], [2.19, 8.47, 25.18], [-2.57, 3.29, 23.3], [-0.02, 1.85, 22.5], [-0.31, 9.94, 20.63], [2.23, 8.66, 19.8]], "relaxed_positions_A": [[-0.0, 11.04, 7.28], [-1.84, 5.52, 6.98], [-1.84, 5.52, 9.66], [-0.0, 11.04, 9.74], [-3.68, 3.68, 12.29], [-1.84, 5.52, 12.29], [-1.88, 5.57, 15.04], [-3.67, 3.68, 14.92], [0.02, 10.88, 17.54], [-1.9, 5.63, 17.76], [-3.68, 7.36, 7.28], [-1.84, 9.2, 6.98], [-1.84, 9.2, 9.66], [-3.68, 7.36, 9.74], [-3.68, 7.36, 12.29], [-1.84, 9.2, 12.29], [-1.84, 9.2, 14.88], [-3.7, 7.37, 14.92], [-3.71, 7.53, 17.54], [-1.84, 9.21, 18.41], [-3.68, 11.04, 7.28], [-1.84, 12.88, 6.98], [-1.84, 12.88, 9.66], [-3.68, 11.04, 9.74], [-3.68, 11.04, 12.29], [-1.84, 12.88, 12.29], [-5.48, 5.47, 15.04], [-3.66, 11.05, 14.82], [-3.8, 11.01, 17.29], [-1.79, 12.79, 17.76], [-3.68, 14.72, 7.28], [-5.52, 9.2, 6.98], [-5.52, 9.2, 9.66], [-3.68, 14.72, 9.74], [0.0, 0.0, 12.29], [-5.52, 9.2, 12.29], [-5.48, 9.22, 14.89], [-7.33, 7.35, 14.88], [-3.63, 14.62, 17.5], [-5.62, 9.25, 17.37], [-0.0, 3.68, 7.28], [1.84, 5.52, 6.98], [1.84, 5.52, 9.66], [-0.0, 3.68, 9.74], [0.0, 3.68, 12.29], [1.84, 5.52, 12.29], [1.84, 5.52, 14.89], [-0.03, 3.7, 14.87], [-0.06, 3.79, 17.5], [1.84, 5.52, 17.41], [-0.0, 7.36, 7.28], [1.84, 9.2, 6.98], [1.84, 9.2, 9.66], [-0.0, 7.36, 9.74], [0.0, 7.36, 12.29], [1.84, 9.2, 12.29], [1.8, 9.19, 14.89], [-0.02, 7.35, 14.82], [0.11, 7.4, 17.29], [-1.75, 1.8, 17.37], [-6.27, 6.99, 31.46], [-3.7, 5.52, 30.62], [-4.8, 7.73, 28.81], [-2.22, 6.26, 27.94], [-6.26, 7.0, 26.07], [-3.69, 5.53, 25.21], [-4.8, 7.77, 23.32], [-2.26, 6.27, 22.55], [-6.4, 6.93, 20.66], [-3.68, 5.52, 19.91], [-1.12, 4.05, 31.46], [-5.9, 9.94, 30.62], [0.36, 4.79, 28.81], [-4.43, 10.68, 27.94], [-1.11, 4.05, 26.07], [-5.89, 9.94, 25.21], [0.35, 4.79, 23.33], [-4.46, 10.78, 22.44], [-0.96, 4.12, 20.66], [-5.92, 9.73, 19.83], [-3.33, 8.47, 31.46], [-0.75, 6.99, 30.62], [-1.85, 9.21, 28.81], [0.72, 7.73, 27.94], [-3.32, 8.47, 26.07], [-0.74, 7.0, 25.21], [-1.84, 9.21, 23.32], [0.77, 7.63, 22.44], [-3.35, 8.53, 20.7], [-1.0, 6.95, 19.94], [1.82, 5.52, 31.46], [-2.96, 11.41, 30.62], [-4.06, 13.62, 28.81], [-1.48, 12.15, 27.94], [1.83, 5.52, 26.07], [-2.95, 11.41, 25.21], [-4.04, 13.63, 23.33], [-1.43, 12.14, 22.55], [1.84, 5.53, 20.0], [-2.69, 11.47, 19.94], [-0.38, 9.94, 31.46], [2.19, 8.47, 30.62], [-2.59, 3.32, 28.81], [-0.01, 1.84, 27.94], [-0.38, 9.94, 26.07], [2.2, 8.47, 25.21], [-2.56, 3.28, 23.32], [-0.01, 1.85, 22.53], [-0.34, 9.88, 20.7], [2.24, 8.68, 19.83]], "largest_force_eV_per_A": 0.052}, "run_times": ["structure search with the learned potential PET-MAD and D3 (110 atoms): 80 s on 16 vCPUs (Intel Xeon).", "r²SCAN+rVV10 relaxation of a slab in our DFT code, 3 runs (50 to 110 atoms): 21 to 247 s each on 16 vCPUs (AMD EPYC, Intel Xeon).", "r²SCAN+rVV10 single point of a slab in our DFT code, 3 runs (50 to 110 atoms): 46 to 262 s each on 16 vCPUs (AMD EPYC, Intel Xeon)."]}